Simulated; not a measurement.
{"formula": "MoS2", "space_group": "P6_3/mmc", "property": "point defect", "of": {"defect": "In on Mo's site"}, "method": {"name": "r²SCAN+rVV10 supercell at one k-point, searched from several starting structures in PBEsol, corrected for its size, and set against HSE06's band edges, with the energies of the states that are stable or nearly so from a larger supercell of 114 atoms", "program": "VASP 6.6.1, with our DFT code for the band edges and the permittivity, and pydefect 0.10.1 for the correction", "known_error": "This sort of defect wasn't checked systematically, but donors' levels deeper than 0.1 eV were 0.4 eV from measured ones on average, and anion vacancies' 0.6 eV; formation energies were 0.5 eV off for Schottky and Frenkel pairs, nearly all in halides, and a like calculation of neutral oxygen vacancies was 0.8 eV off; those tests had no larger supercell."}, "notes": ["Charges from +1 to −1 were calculated, in a supercell of 54 atoms whose images lie 9.5 Å apart. There, at one mean-value k-point, away from Γ, VASP relaxed eleven defect structures with PBEsol, and then, with r²SCAN+rVV10, the best at each charge that the defect held. A relaxation stops, often at its first step in the second functional, once it is predicted to gain under 4 meV more in the first or 8 meV in the second, and that gain is counted. One that runs out of steps may have up to 50 meV left. The size correction (after Kumagai and Oba) uses a static permittivity of 5.8 to 14.8 by axis."], "caution": "Some of these results are doubtful; see the notes after them.", "structure": {"cell": {"a": 3.173, "c": 12.435}, "sites": [["Mo", "2c", "1/3", "2/3", 0.25], ["S", "4f", "1/3", "2/3", 0.6249]], "relaxed_in": "r²SCAN+rVV10", "starting_structure": "a measured one from the Crystallography Open Database"}, "values": {"host_band_gap_eV": 1.47, "stable_charges": [0, -1], "further_charges_may_be_stable": true, "transition_levels": [{"charges": "0/-1", "above_valence_band_eV": 0.43, "below_conduction_band_eV": 1.04}], "formation_energy_with_fermi_level_at_valence_band_top_eV": {"+1": 4.41, "0": 4.2, "-1": 4.63}, "formation_energy_with_fermi_level_in_mid_gap_eV": null, "growth_for_these_energies": {"favours_the_defect": "most", "chemical_potentials_from_elements_at_0_K_eV": {"In": -1.93, "Mo": -2.97}, "in_equilibrium_with": ["elemental S", "solid In₂S₃ from the Materials Project"]}, "unpaired_electrons": {"0": 1, "-1": null}, "capture_of_a_carrier": {"charge_before": 0, "captures": "electron", "zero_phonon_line_eV": 1.04, "relaxation_energy_eV": 0.04, "mean_phonon_energy_meV": null, "huang_rhys_factor": null, "classical_barrier_to_nonradiative_capture_eV": null, "emission_peak_if_radiative_eV": 1.0, "emission_width_at_300_K_eV": 0.11}}, "ground_state": {"method": "r²SCAN+rVV10", "program": "our DFT code", "energy_above_hull_meV_per_atom": 0, "magnetic_order": "none"}, "notes_on_the_results": {"notes": ["Aligned by the mean electrostatic potential, HSE06's valence-band top lies 0.28 eV below r²SCAN+rVV10's, and its conduction-band bottom 0.18 eV above r²SCAN+rVV10's, whose gap is 1.02 eV with the supercell's settings. Unless it is said below, a deep level stays put while those edges move, so its depth changes by that edge's shift.", "With r²SCAN+rVV10, VASP also relaxed the states that are stable or nearly so in a larger supercell, of 114 atoms whose images lie 13.8 Å apart, and corrected them likewise. That changed their energies by +0.02 eV at +1, −0.07 eV at 0 and −0.11 eV at −1. The results include those changes, while the structures, the relaxation that follows a capture and any other state's energy are the first cell's. Counting from the valence-band top, the first cell alone gave (0/−1) at 0.47 eV. A still larger cell might move the formation energy by up to as much again, either way.", "No positive state was found to be stable in the gap (though the crossing (+1/0) lies only 0.21 eV inside the valence band).", "At a charge of −1, it has 6 S at 2.55 Å, where Mo had 6 S at 2.40 Å. At a charge of 0, with one unpaired electron and 79% of the atoms' spin on four Mo, it has 6 S at 2.56 Å, where Mo had 6 S at 2.40 Å.", "At a charge of 0 the defect can capture an electron from the conduction-band bottom, which frees 1.04 eV. The atoms then move, by 0.8 amu^½ Å in mass-weighted distance, and give 0.04 eV to phonons, so the emission peaks at 1.00 eV. They relax too little within the cell for the phonons' energy to be told from noise, but by a classical estimate the band is 0.11 eV wide at half its height at 300 K. As it came, that energy is 34 meV, for a Huang–Rhys factor of 1.3, which is only for information. The two states' parabolas cross 5.5 eV up, which is the classical barrier to capture without light. Any error in HSE06's gap passes into these energies. With so little relaxation the barrier can't be told from noise either. In our tests in GaN, this method's emission peaks were 0.15 to 0.9 eV too low.", "The spin isn't settled, since in the first supercell, with two unpaired electrons the charge of −1 lies only about 0.01 eV higher than with none. Not every starting structure settled in the search for a distortion that traps a hole at a charge of −1, so a lower state at a charge of 0 may have been missed.", "These numbers aren't settled, and are only for information. In mid-gap the formation energy came out at 3.89 eV.", "No charge more negative than −1 was calculated, though it may reach one, so a level may be missing, and the formation energy too high. This In has three valence electrons fewer than the Mo that it replaces, so the defect could take electrons as far as a charge of −3, and may well have further acceptor levels. Each charge's spin was chosen at a k-point that splits degenerate levels, and in PBEsol unless another came close there, so a higher one may be the true one. Only the nearest neighbours are listed, so longer bonds may be left out.", "The functionals r²SCAN+rVV10, HSE06 and DD-RSH-CAM agree that this defect can turn negative (an acceptor level), and that it is stable at a charge of 0 and −1. A level counts here however deep it is, and needn't dope the crystal. Further charges may be stable in each. The one level that can be compared is (0/−1): r²SCAN+rVV10, HSE06 and DD-RSH-CAM put it 29%, 31% and 31% of the way up their gaps, and differ by 2% of the gap. These results aren't independent: each hybrid starts from r²SCAN+rVV10's structures and spins and tries no other charge, and r²SCAN+rVV10 takes HSE06's band edges.", "Across a series of dopants on Mo's site in this crystal, r²SCAN+rVV10, HSE06 and DD-RSH-CAM agree on the trend of the levels that all three give as values. Among 20 dopants, 224 pairs of those levels have the same charges and lie at least 5% of the gap apart in some functional, and all three put 224 of these pairs in the same order. That leaves out any level that one of them doesn't settle, on which they may agree less. On whether a dopant can turn positive, negative, both or neither anywhere in the gap, they agree for 19 of the 20 whose stable charges all three give.", "The remaining notes are on the crystal's structure and ground state.", "At its size, the gap in r²SCAN+rVV10 is typically 20 to 40% too narrow, by our tests, and can be under half the real one."]}, "run_times": {"this_property": ["Our DFT code, r²SCAN single point, 2 runs (6 atoms): 4 s (98 k-points) and 9 s (432 k-points) on 4 vCPUs (Intel Xeon).", "Our DFT code, r²SCAN single point with band energies, 4 runs (6 atoms): from 7 s (98 k-points, bands at 8 k-points) to 11 s (98 k-points, bands at 79 k-points) on 4 vCPUs (Intel Xeon), summing to 34 s.", "Our DFT code, HSE06 single point with band energies (6 atoms, 243 k-points, bands at 4 k-points): 47 s on 16 vCPUs (Intel Xeon).", "Our DFT code, r²SCAN DFPT Γ-point phonons, permittivity and Born charges with their ground state (6 atoms, 243 k-points, further k-points of its own for the field's response): 12 s on 16 vCPUs (Intel Xeon).", "pydefect, finite-size charge corrections, 16 runs: 2 to 3 s each on 4 vCPUs (AMD EPYC), summing to 38 s.", "Its runs, timed or not, include those on the perfect crystal, and any on an element, but not those behind its hull of competing phases."]}}